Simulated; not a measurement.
{"formula": "Na2InGaBr4", "space_group": "P2/m", "property": "effective masses", "method": {"name": "r²SCAN+rVV10 without spin–orbit coupling or phonons, as the bare bands' conductivity masses, averaged over each edge's carriers at 300 K", "program": "The DFT code and BoltzTraP2 26.3.1", "known_error": "In our tests against HSE06 with spin–orbit coupling, r²SCAN's mean masses were 8% off for the electrons of 12 semiconductors and 13% off for the holes of nine, which were mostly too light."}, "notes": ["A carrier's mass is the harmonic mean over directions.", "The distance to the next band is the least at one k-point, among the states within 0.1 eV of the edge.", "Spin–orbit coupling on its heavy atoms can change the masses markedly.", "Coordinates of k are in the reciprocal axes of the conventional cell.", "The remaining notes are on the crystal's structure and ground state.", "The gap of a halide in r²SCAN+rVV10 is typically 25 to 35% too narrow, by our tests."], "structure": {"cell": {"a": 7.422, "b": 4.268, "c": 7.775, "beta": 108.42}, "sites": [["Na", "1a", 0, 0, 0], ["Na", "1e", 0.5, 0.5, 0], ["In", "1f", 0, 0.5, 0.5], ["Ga", "1g", 0.5, 0, 0.5], ["Br", "2m", 0.267, 0, 0.78], ["Br", "2n", 0.2495, 0.5, 0.227]], "relaxed_in": "r²SCAN+rVV10", "starting_structure": "a calculated one from the Alexandria database"}, "values": {"electron_mass_mₑ": 0.6, "electron_masses_by_direction_mₑ": {"at 11° from [101]": 0.46, "at 14° from [10−1]": 0.7, "along b": 0.71}, "electron_density_of_states_mass_mₑ": 0.65, "effective_density_of_conduction_states_at_300_K_per_cm3": 1.3e+19, "conduction_bottom_at": "zone-boundary point k = (0.5, 0.5, −0.5)", "distance_to_the_next_conduction_band_eV": 0.08, "hole_mass_mₑ": 1.1, "hole_masses_by_direction_mₑ": {"at 8° from the normal to the ab plane": 0.45, "along b": 3.9, "at 8° from a": 4.2}, "hole_density_of_states_mass_mₑ": 2.2, "effective_density_of_valence_states_at_300_K_per_cm3": 8e+19, "valence_top_at": "zone-boundary point k = (0, 0, 0.5)", "distance_to_the_next_valence_band_eV": 0.61}, "ground_state": {"method": "r²SCAN+rVV10", "program": "dft", "energy_above_hull_meV_per_atom": 90, "magnetic_order": "none"}, "run_times": {"this_property": ["r²SCAN+rVV10 single point with band energies, 5 runs (8 atoms, 48 k-points): from 8 s (bands at 72 k-points) to 15 s (bands at 286 k-points) on 16 vCPUs (Intel Xeon), summing to 55 s.", "BoltzTraP2, band interpolation and Boltzmann transport (8 atoms, 3 bands, 581 irreducible k-points): 8 s on 4 vCPUs (AMD EPYC).", "Together these used 15 vCPU-minutes."]}}